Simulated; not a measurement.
{"formula": "Li4SeS", "space_group": "I4_1/amd", "property": "effective masses", "method": {"name": "r²SCAN without spin–orbit coupling or phonons, as the bare bands' conductivity masses, averaged over each edge's carriers at 300 K", "program": "The DFT code and BoltzTraP2 26.3.1", "known_error": "In our tests against HSE06 with spin–orbit coupling, r²SCAN's mean masses were 8% off for the electrons of 12 semiconductors and 13% off for the holes of nine, which were mostly too light."}, "notes": ["A carrier's mass is the harmonic mean over directions.", "The distance to the next band is the least at one k-point, among the states within 0.1 eV of the edge.", "The remaining notes are on the crystal's structure and ground state.", "The gap in r²SCAN is typically 20 to 30% too narrow, by our tests."], "structure": {"origin_choice": 2, "cell": {"a": 5.843, "c": 11.658}, "sites": [["Li", "16f", 0.2601, 0, 0], ["Se", "4a", 0, 0.75, 0.125], ["S", "4b", 0, 0.25, 0.375]], "relaxed_in": "r²SCAN", "starting_structure": "a calculated one from the Alexandria database"}, "values": {"electron_mass_mₑ": 0.39, "electron_masses_by_direction_mₑ": {"in the ab plane": 0.38, "along c": 0.41}, "electron_density_of_states_mass_mₑ": 0.7, "effective_density_of_conduction_states_at_300_K_per_cm3": 1.5e+19, "conduction_bottom_at": "Γ", "distance_to_the_next_conduction_band_eV": 0.0, "hole_mass_mₑ": 1.2, "hole_masses_by_direction_mₑ": {"in the ab plane": 1.2, "along c": 1.1}, "hole_density_of_states_mass_mₑ": 2.5, "effective_density_of_valence_states_at_300_K_per_cm3": 1e+20, "valence_top_at": "Γ", "distance_to_the_next_valence_band_eV": 0.0}, "ground_state": {"method": "r²SCAN", "program": "dft", "energy_above_hull_meV_per_atom": 6, "magnetic_order": "none"}, "run_times": {"this_property": ["r²SCAN single point with band energies (12 atoms, 75 k-points, bands at 30 k-points): 11 s on 4 vCPUs (Intel Xeon).", "r²SCAN single point with band energies, 5 runs (12 atoms, 75 k-points): from 9 s (bands at 255 k-points) to 13 s (bands at 320 k-points) on 16 vCPUs (Intel Xeon), summing to 57 s.", "BoltzTraP2, band interpolation and Boltzmann transport (12 atoms, 5 bands, 674 irreducible k-points): 12 s on 4 vCPUs (AMD EPYC).", "Together these used 17 vCPU-minutes."]}}